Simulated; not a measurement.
{"formula": "RbCuZrS3", "space_group": "Cmcm", "property": "relaxed structure and ground state", "method": {"name": "MS2", "program": "VASP 6.6.1", "in_general": "The crystal is relaxed with density functional theory in VASP, a plane-wave PAW code, using MS2, a meta-GGA functional, with spin. DFT starts from a learned potential's guess (PET-MAD or PET-OMat) where that lies near the starting structure, and from the starting structure too where the guess goes far. A few collinear magnetic orders are tried wherever a moment survives, and the relaxation keeps the starting symmetry unless such an order lowers it. All this is at 0 K, for perfectly ordered crystals, without zero-point energy, spin–orbit coupling, a Hubbard U or long-range dispersion forces. VASP gives the energies, forces and stresses, and our own optimiser moves the atoms and the cell, with the stress corrected for the finite cutoff. In our tests, runs on one structure settled in states up to 0.17 eV per atom apart, and volumes were up to 8% too small."}, "values": {"volume_Å3_per_atom": 22.5, "density_g_per_cm3": 4.14, "formation_energy_eV_per_atom": -1.37, "band_gap_eV": 0.77, "least_direct_gap_eV": 0.77, "magnetic_order": "none"}, "structure": {"cell": {"a": 3.749, "b": 14.756, "c": 9.759}, "sites": [["Rb", "4c", 0, 0.2551, 0.25], ["Cu", "4c", 0, 0.5321, 0.25], ["Zr", "4a", 0, 0, 0], ["S", "4c", 0, 0.9386, 0.25], ["S", "8f", 0, 0.3839, 0.5534]], "relaxed_in": "MS2", "starting_structure": "a calculated one from the Alexandria database", "before_relaxation": {"space_group": "Cmcm", "cell": {"a": 3.785, "b": 14.941, "c": 9.861}, "sites": [["Rb", "4c", 0, 0.2562, 0.25], ["Cu", "4c", 0, 0.5328, 0.25], ["Zr", "4a", 0, 0, 0], ["S", "4c", 0, 0.94, 0.25], ["S", "8f", 0, 0.385, 0.5535]]}}, "notes_on_the_results": {"notes": ["Relaxed RbCuZrS₃: space group Cmcm, 12 atoms in the primitive cell, 22.50 Å³ per atom, 4.14 g/cm³", "Neighbours: Rb has 8 S (2 at 3.29, 4 at 3.38 and 2 at 3.52 Å). Cu has 4 S (2 at 2.28 and 2 at 2.33 Å) and 4 Zr at 3.11 Å [CuS₄ tetrahedron, angles 107 to 114°]. Zr has 6 S (4 at 2.59 and 2 at 2.60 Å) and 4 Cu at 3.11 Å [ZrS₆ octahedron]. S1 has 2 Cu at 2.33 Å (107° apart), 2 Zr at 2.60 Å and 2 Rb at 3.29 Å. S2 has 1 Cu at 2.28 Å, 2 Zr at 2.59 Å and 3 Rb (2 at 3.38 and 1 at 3.52 Å). The shortest Rb–Rb distance is 3.75 Å, Cu–Cu 3.75 Å, Zr–Zr 3.75 Å and Rb–Cu 3.79 Å.", "Formation energy: −1.370 eV per atom, from bcc Rb (space group Im-3m), fcc Cu (space group Fm-3m), hcp Zr (space group P6_3/mmc) and orthorhombic S₈ (space group Fddd).", "Magnetism: no moments survive from a start with parallel spins.", "Band gap (MS2): 0.77 eV, direct, at Γ."]}, "run_times": {"this_calculation": ["The learned potential PET-MAD, first guess at the structure, which DFT may not use (12 atoms): 14 s on 4 vCPUs (Intel Xeon).", "VASP, MS2 single point (12 atoms, 20 k-points, spin-polarised, light settings): 4.8 min on 4 vCPUs (AMD EPYC).", "VASP, MS2 single point (12 atoms, 80 k-points): 2.5 min on 16 vCPUs (AMD EPYC).", "The learned potential PET-OMat, finite-difference Hessian to precondition DFT's relaxation (12 atoms): 8 s on 4 vCPUs (AMD EPYC).", "VASP, MS2 relaxation (12 atoms, 48 k-points, 3 steps): 5.1 min on 16 vCPUs (Intel Xeon).", "VASP, MS2 single point with band energies (12 atoms, 80 k-points, bands at 122 k-points): 7.8 min on 16 vCPUs (AMD EPYC).", "Together these used 4.5 vCPU-hours."]}}